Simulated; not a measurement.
{"formula": "LiSc2SnO", "space_group": "P4/mmm", "property": "optical response and colour of a metal", "method": {"name": "r²SCAN", "program": "dft", "known_error": "In our tests on 21 metals, its reflectance near 633 nm missed the measured one by 4 percentage points in the median, but by 19 to 28 in copper, TiN and AuAl₂, and in an earlier test by 38 in VN."}, "notes": ["The spectrum is that of independent particles, without local fields or spin–orbit coupling. The free electrons' damping isn't calculated, but taken as 0.1 eV. The transitions between bands are smeared by 0.1 eV, and their lifetimes, which would smooth peaks and dips, are left out.", "A reflectance is a flat surface's at normal incidence, and the colour is that of its mirror reflection in daylight. They and ε are means over polarisations. The film is free-standing and has that mean ε, and the sunlight is AM1.5G. The sphere is far smaller than the wavelength, and a value for a range is a mean over photon energy.", "The lowest plasmon is taken as the first energy at which ε₁ rises through zero with an ε₂ under 2, or under 5 if that zero is sharp. The strongest peak of energy loss can lie far higher. Over 8 eV ε₁ often grazes zero, so the plasmon can be many eV wide, and another zero could have counted. Its energy hasn't been tested against measurement."], "structure": {"cell": {"a": 4.383, "c": 4.223}, "sites": [["Li", "1a", 0, 0, 0], ["Sc", "2e", 0, 0.5, 0.5], ["Sn", "1c", 0.5, 0.5, 0], ["O", "1b", 0, 0, 0.5]], "relaxed_in": "r²SCAN", "starting_structure": "a calculated one from the Alexandria database"}, "values": {"unscreened_plasma_energy_of_free_electrons_eV": 2.94, "least_unscreened_plasma_energy_over_polarisations_eV": 2.83, "polarisation_of_plasmon_and_onset": "none, as they are those of the mean ε", "lowest_plasmon_eV": 8.62, "interband_onset_eV": null, "reflectance_percent": {"450 nm": 39, "550 nm": 39, "633 nm": 40, "650 nm": 40}, "permittivity_at_633_nm": {"ε1": 7.1, "ε2": 12}, "interband_ε2": {"0.5 eV": 17, "0.75 eV": 15, "1 eV": 11, "1.25 eV": 9.3, "1.5 eV": 9.8, "2 eV": 12, "3 eV": 12, "5 eV": 7.5}, "colour_CIELAB": {"L*": 69, "a*": 2, "b*": -1, "C*": 2}, "sunlight_absorbed_by_an_opaque_piece_percent": 59, "daylight_through_a_10_nm_film_percent": 36, "width_of_hyperbolic_range_eV": 0.0, "absorption_of_a_small_sphere_in_water_um2_per_um3": {"400 to 700 nm": 14, "700 to 1350 nm": 6.9}, "mean_interband_ε2_from_800_to_2500_nm": 12}, "ground_state": {"method": "r²SCAN", "program": "dft", "energy_above_hull_meV_per_atom": 9, "magnetic_order": "none"}, "notes_on_the_results": {"notes": ["The free electrons' plasma energy is 2.94 eV (3.0 across c and 2.8 along c). The mean ε₁ first rises through zero at 0.82 eV, but with an ε₂ of 15 that is too damped to count as a plasmon. The lowest zero that is sharp, or has little loss, is the plasmon at 8.62 eV.", "Up to 8 eV, the mean ε₂ of the transitions between bands has local peaks of 17 at 0.6 eV and 12 at 1.9 eV. It is already over 1 at 0.3 eV, the lowest energy that is looked at, so no onset is given. A clear window, in which it stays under 1 just above the plasmon, is looked for only where the plasmon lies under 5 eV.", "The absorption of a small sphere of it in water has no strong, clear peak between 0.5 and 5 eV, but rises to 57 μm² per μm³ by 5 eV. The sphere's plasmon needs ε₁ near −3.5 and a small ε₂.", "From 4.78 eV to 5.60 eV, ε₁ is negative for one polarisation and positive for another, and that is the widest of several such stretches. But to count as hyperbolic it has to be larger in size than ε₂ in both, and no such range is 0.05 eV wide. Within that stretch it comes nearest at 5.48 eV, where ε is 0.73 + 6.4i across c and −3.7 + 6.7i along c."]}, "run_times": {"this_property": ["r²SCAN single point with independent-particle optics (5 atoms, 686 k-points, 59 bands, k·p interpolation between the k-points): 49 s on 4 vCPUs (Intel Xeon)."]}}